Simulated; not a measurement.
{"formula": "Ba2CoWO6", "space_group": "Fm-3m", "property": "surface energy and band edges", "of": {"face": "(1 1 1)", "termination": "half a plane of Co, with BaO3 at 1.22 Å beneath it as cut"}, "method": {"name": "r²SCAN+U (U = 2.3 eV on Co and 3 eV on W) on a slab", "program": "dft", "known_error": "Magnets with a gap are untested, and on ten faces of other crystals ionisation energies were on average 0.8 eV too low in r²SCAN and 0.4 eV off in HSE06, and up to 1.7 and 1.1 too low. No slab in those tests had a U."}, "notes": ["The slab was started in the crystal's magnetic order, and no other was tried at the face.", "The band edges are the crystal's own, and leave out the face's states in the gap.", "The moments are sizes, for each element's outermost atoms, however deep those lie. Each is within a sphere whose radius is about 0.4 of its atom's shortest bond, so a change in that bond at the face changes the value by that alone.", "The cut leaves half of one plane on each side, and a face that ends in a whole plane can have very different values.", "The cut breaks 21.0 Ba–O (2.87 to 2.88 Å) and 10.5 Co–O (2.13 Å) bonds per nm², for the two new faces together.", "The slab is bare and stoichiometric. A learned potential (PET-OMat) chose its cut and starting positions, from which r²SCAN+U relaxed it, with its middle held. A reconstruction may have been missed.", "The values leave out spin–orbit coupling.", "The remaining notes are on the crystal's structure and ground state.", "In our tests on oxides, the gap in r²SCAN with a U missed measured ones by 0.5 eV on average, and was about as often too wide as too narrow.", "r²SCAN+U can choose the wrong magnetic order, or give one to a crystal that really has none."], "caution": "Some of these results are doubtful; see the notes after them.", "values": {"surface_energy_J_per_m2": 1.04, "ionisation_energy_eV": 4.45, "electron_affinity_eV": 1.73, "gap_at_face_eV": 2.34, "filled_surface_states_above_valence_top_eV": 0.13, "empty_surface_states_below_conduction_bottom_eV": 0.25, "tensile_surface_stress_averaged_over_directions_N_per_m": -0.7, "outer_atoms_move_out_from_slab_middle_A": {"Co": -0.58}, "moment_within_spheres_of_topmost_atoms_μB": {"Co": 2.33}, "their_moment_within_spheres_in_the_crystal_μB": {"Co": 2.65}}, "structure": {"cell": {"a": 8.126}, "sites": [["Ba", "8c", 0.25, 0.25, 0.25], ["Co", "4a", 0, 0, 0], ["W", "4b", 0.5, 0.5, 0.5], ["O", "24e", 0.2627, 0, 0]], "relaxed_in": "r²SCAN+U (U = 2.3 eV on Co and 3 eV on W)", "starting_structure": "a measured one from the Crystallography Open Database", "slab": {"atoms": 120, "thickness_A": 28.1, "surface_cell": {"a": 5.75, "b": 9.95, "gamma": 89.9}}}, "ground_state": {"method": "r²SCAN+U", "program": "dft", "energy_above_hull_meV_per_atom": 0, "magnetic_order": "antiferromagnetic"}, "notes_on_the_results": {"notes": ["A calculation of the band edges in HSE06 failed.", "In the slab's middle, the orbitals that have a U started from the crystal's own filling. Near its faces they went on from a thinner slab's, which had started from that too. The free atoms were slightly shaken. Some or all of the outer Co ions ended in another filling than the crystal's. The outer ions' other fillings weren't searched, and one may lie lower."]}, "run_times": {"this_property": ["The learned potential PET-OMat, first guess at the structure, which DFT may not use (20 atoms): 10 s on 4 vCPUs (AMD EPYC).", "The learned potential PET-OMat, screening and relaxations of candidate slabs, 4 runs: from 77 s (at most 96 atoms, 1 face) to 5.2 min (at most 200 atoms, 2 faces) on 16 vCPUs (AMD EPYC), summing to 12 min.", "r²SCAN+U relaxation in a fixed cell, 11 runs (spin-polarised): from 70 s (20 atoms, 81 k-points, 5 steps) to 9.5 min (100 atoms, 6 k-points, cell with vacuum, 7 steps) on 16 vCPUs, summing to 53 min.", "r²SCAN+U single point, 15 runs (spin-polarised): from 15 s (20 atoms, 81 k-points) to 6.2 min (120 atoms, 12 k-points, cell with vacuum) on 16 vCPUs (AMD EPYC), summing to 37 min.", "r²SCAN+U single point (20 atoms, 48 k-points, spin-polarised): 46 s on 4 vCPUs (AMD EPYC).", "r²SCAN+U single point with band energies, 4 runs (spin-polarised, cell with vacuum): from 7.4 min (100 atoms, 8 k-points, bands at 22 k-points) to 11 min (120 atoms, 12 k-points, bands at 22 k-points) on 16 vCPUs (AMD EPYC), summing to 36 min.", "r²SCAN+U single point with band energies (20 atoms, 30 k-points, bands at 1 k-point, spin-polarised): 25 s on 4 vCPUs (AMD EPYC).", "HSE06 single point with band energies (20 atoms, 30 k-points, bands at 4 k-points, spin-polarised): 84 s on 16 vCPUs (AMD EPYC).", "HSE06 single point, with its SCF unconverged, 3 runs (80 atoms, spin-polarised, cell with vacuum): from 16 min (4 k-points) to 61 min (6 k-points) on 32 vCPUs, summing to 1.8 h.", "HSE06 single point, with its SCF unconverged (60 atoms, 6 k-points, spin-polarised, cell with vacuum): 12 min on 16 vCPUs (AMD EPYC).", "HSE06 single point, unfinished (80 atoms, 4 k-points, spin-polarised, cell with vacuum): 5.0 h on 32 vCPUs (Intel Xeon).", "HSE06 single point, unfinished (60 atoms, 6 k-points, spin-polarised, cell with vacuum): 5.0 h on 16 vCPUs (AMD EPYC).", "HSE06 single point (60 atoms, 6 k-points, spin-polarised, cell with vacuum): 2.0 h on 32 vCPUs (AMD EPYC).", "Together these used 403 vCPU-hours.", "These runs were for 4 cuts of its faces together."]}}